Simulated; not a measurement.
{"formula": "SiC", "crystal": "3C-SiC", "space_group": "F-43m", "property": "how much a point defect lowers the lattice thermal conductivity", "of": {"defect": "Cu on C's site", "site": "4c (0.25, 0.25, 0.25)", "charge": 2, "unpaired_electrons": 1, "guest's_distance_from_that_site_in_r²SCAN_Å": 0.18, "masses_amu": {"Cu": 63.5, "C": 12.0}, "1e20_per_cm3_as_percent_of_the_atoms": 0.1}, "series": ["Defects on C's site in 3C-SiC, at a charge of +2, as scatterers of heat", "Cu on C's site in 3C-SiC, at each charge, as a scatterer of heat", "Cu on C's site in different crystals, at a charge of +2, as a scatterer of heat"], "method": {"programs": "VASP 6.6.1 for the forces, phono3py 4.13 for three-phonon scattering and the Boltzmann equation, FourPhonon 1.3 for four-phonon scattering, and our own scripts for the sum over the three lowest branches, isotope scattering (by Tamura's formula), relaxations, force constants and T-matrix", "steps": ["The defect's spin and starting structure were taken from a separate search of ours in VASP, among several structures. By that search's energies in r²SCAN, set against HSE06's band edges, this is its stable charge for Fermi levels from 1.02 to 1.44 eV above the valence-band top, in a gap of 2.23 eV.", "It was relaxed in r²SCAN in supercells of 64 and 216 sites, and from r²SCAN's structure in HSE06 and in PBEsol in 64, each at that method's own lattice constants, in a uniform background charge, with its spin held. Since one k-point can distort a defect in the small supercell, r²SCAN relaxed it there with 4 symmetric ones, and the force that one alone then leaves was taken out of the other two methods' relaxations. Its distances and stretching constants are given for the large supercell in r²SCAN, and for the small one in the other two. ", "In each of those, force constants were calculated for the guest and its first neighbours, and for any far-moved or spin-bearing atoms and their neighbours, by moves of ±0.02 Å, with symmetry used for equivalent atoms. In r²SCAN's small supercell that was done for the nearest 17 atoms, out to about the second neighbours, and every method takes the outer ones' part from there. HSE06 and PBEsol take the change from the small supercell to the large one from r²SCAN. Further out, to about 8 Å, the change in the force constants comes from the defect's strain and the pure crystal's third-order constants.", "Each phonon's rate of scattering is the T-matrix's, which holds to all orders for one defect in an endless crystal (after Mingo and others, 2010). It's averaged over the defect's orientations, multiplied by the concentration, and added to the phonon's other rates. A rate that is given for a frequency is a weighted mean over the phonons within about 12% of it, each scaled to it as the fourth power (or within about 20% and as the square, for the pure crystal's). So near a sharp resonance it can be far from the rate at that very frequency. Mass and bonds interfere, so their separate parts don't add up to the whole. A resonance here is a frequency at which one scattering channel's phase shift rises through an odd multiple of π/2, where that channel scatters as strongly as it can. It may be sharp or very broad, and is counted only if the shift goes on by at least 0.1π before it falls back. The shifts are found with the crystal's spectrum smoothed over about 0.2% of its highest frequency, so a resonance that needs a sharper feature of that spectrum, such as a flat band's edge, isn't counted. In 200 tests on coarser grids of frequencies and wavevectors, 96% gave the same result within 3%. In the others the lowest resonance moved by up to 60%, or was found on only one grid.", "The pure crystal was relaxed in each method, at 0 K and with no thermal expansion. HSE06's was relaxed in r²SCAN with the hybrid's change in the forces and stress added, as found in a supercell of 64 atoms.", "Its harmonic force constants come from moving each atom by ±0.02 Å, in r²SCAN in a supercell of 216 atoms. HSE06's and PBEsol's are those, plus the method's own difference from r²SCAN in 64 atoms. Each supercell has one k-point, away from Γ, and a cutoff of 420 eV. The dipoles' long-range part has VASP's Born charges in PBEsol, and the electronic permittivity in r²SCAN from our DFT code. It's multiplied by 1.02 in HSE06 and 0.92 in PBEsol, as fitted to their distant force constants.", "Its third- and fourth-order constants were fitted to the forces in small, randomly shaken supercells, in r²SCAN and in PBEsol. HSE06 has no fit of its own. It takes r²SCAN's, with the third order multiplied by 1.02, the ratio of the two methods' cubic forces in one shaken supercell.", "The conductivity is the lattice's alone, with three-phonon, four-phonon and natural isotope scattering, and is a mean over directions unless one is named. Relaxation times were summed over a mesh of 29,791 wavevectors, except in the three lowest branches, which our own script summed over 6,000 distinct ones that crowd towards Γ. There the three- and four-phonon rates are interpolated, with the three-phonon ones near Γ calculated on meshes two and four times as fine. For longer waves than were calculated, both are taken to fall as the square of the frequency. What the full solution of the Boltzmann equation adds to the relaxation times' result was taken from a mesh of 9,261 wavevectors, and the tunnelling between branches was added."], "known_error": "This method missed our pass mark against measurements at 300 K. For 11 impurities that give few free carriers, r²SCAN's added thermal resistivity is typically off by a factor of 1.6, either way, where the mark was 1.5. The worst three are off by 2.5 to 3, and the conductivity itself typically by 22%. Of 21 pairs of their samples that differ clearly, 15 are in the right order. A twelfth impurity gave no result. It's much worse for dopants that give free carriers. For five in Si, 3C-SiC and GaN, the measured added resistivity is typically four times r²SCAN's, and can be far more, probably because the carriers' own scattering is left out. So these values aren't those of a crystal with that many free carriers. The change in the force constants is cut off beyond the nearest atoms, in every method alike. Against r²SCAN's own forces for a frozen sound wave, on ten dopants, that put the bonds' part of the scattering off by about 10% in the middle of the acoustic band, and by a typical factor of 1.5 (2.7 at worst) at the lowest frequencies tested, either way. Against published calculations of 12 defects, r²SCAN's added resistivity is within 40% for nine. For three shallow dopants it's about two to four times smaller than theirs, which we haven't explained."}, "results": {"r²SCAN": {"mean_conductivity_at_300_K_without_free_carriers_W_per_m_K": {"pure": 477, "1e17 per cm³": 472, "1e18 per cm³": 438, "1e19 per cm³": 310, "1e20 per cm³": 121, "1e21 per cm³": 29.3}, "defects_per_cm3_that_lower_it_by": {"a tenth": 1.3e+18, "half": 2.3e+19}, "with_1e20_defects_per_cm3": {"fall_at_300_K_percent": 75, "added_thermal_resistivity_at_300_K_m_K_per_kW": 6.1, "conductivity_at_300_K_with_part_of_the_scattering_W_per_m_K": {"the change of mass alone": 232, "the change of the bonds alone": 139}, "other_conductivities_W_per_m_K": {"at 200 K": {"pure": 921, "with_defects": 148}, "at 400 K": {"pure": 317, "with_defects": 105}, "at 600 K": {"pure": 190, "with_defects": 83.1}, "with boundaries that limit free paths to 20 nm, at 300 K": {"pure": 37.9, "with_defects": 26.6}, "with boundaries that limit free paths to 100 nm, at 300 K": {"pure": 115, "with_defects": 51.1}, "with boundaries that limit free paths to 1000 nm, at 300 K": {"pure": 282, "with_defects": 72.3}}, "below_which_half_of_the_heat_is_carried_by_relaxation_times_at_300_K": {"frequency_THz": {"pure": 5.7}, "free_path_nm": {"pure": 470}}, "mean_scattering_rates_of_phonons_at_300_K_per_ns": {"2 THz": {"by_the_defects": 6.7, "by_their_mass_alone": 0.25, "by_their_bonds_alone": 2.7, "in_the_pure_crystal": 1.9}, "3 THz": {"by_the_defects": 240, "by_their_mass_alone": 1.6, "by_their_bonds_alone": 36, "in_the_pure_crystal": 9.2}, "4 THz": {"by_the_defects": 270, "by_their_mass_alone": 7.1, "by_their_bonds_alone": 540, "in_the_pure_crystal": 8.1}, "6 THz": {"by_the_defects": 190, "by_their_mass_alone": 110, "by_their_bonds_alone": 260, "in_the_pure_crystal": 25}, "8 THz": {"by_the_defects": 170, "by_their_mass_alone": 130, "by_their_bonds_alone": 170, "in_the_pure_crystal": 28}, "12 THz": {"by_the_defects": 150, "by_their_mass_alone": 53, "by_their_bonds_alone": 130, "in_the_pure_crystal": 100}}}, "lowest_resonance": {"frequency_THz": 2.7}, "the_guest's_neighbours": [{"to": "1 Si", "distance_Å": 2.15, "stretching_constant_eV_per_Å2": 11.8}, {"to": "1 Si", "distance_Å": 2.16, "stretching_constant_eV_per_Å2": 10.3}, {"to": "2 Si", "distance_Å": 2.23, "stretching_constant_eV_per_Å2": 7.9}], "C's_neighbours_in_the_pure_crystal": [{"to": "4 Si", "distance_Å": 1.89, "stretching_constant_eV_per_Å2": 10.0}], "principal_stiffnesses_against_moving_that_atom_alone_eV_per_Å2": {"Cu": [9.1, 11.2, 18.5], "C in the pure crystal": [25.4, 25.4, 25.4]}}, "HSE06": {"no_result": "By the symmetry of its structure in HSE06, some of the guest's principal stiffnesses should be equal, but they came out 22% apart. So the force constants that HSE06 takes from r²SCAN don't fit that structure, and no values are given."}, "PBEsol": {"no_result": "By the symmetry of its structure in PBEsol, some of the guest's principal stiffnesses should be equal, but they came out 15% apart. So the force constants that PBEsol takes from r²SCAN don't fit that structure, and no values are given."}}, "agreement": "Fewer than two methods gave a result, so there's nothing to compare.", "structure": {"host": {"cell_in_Å": {"r²SCAN": {"a": 4.354}, "HSE06": {"a": 4.344}, "PBEsol": {"a": 4.358}}, "sites_in_r²SCAN": [["Si", "4a", 0.0, 0.0, 0.0], ["C", "4c", 0.25, 0.25, 0.25]], "starting_structure": "a measured one from the Crystallography Open Database"}, "the_guest's_place_in_r²SCAN_as_fractions_of_the_cell": [0.29, 0.254, 0.245], "nearby_atoms_in_r²SCAN_in_Å_from_the_guest_with_x_along_a_and_y_in_the_plane_of_a_and_b": [["Cu", 0.0, 0.0, 0.0], ["Si", 1.08, 1.31, -1.31], ["Si", 1.04, -1.34, 1.34], ["Si", -1.41, -1.25, -1.19], ["Si", -1.41, 1.19, 1.25], ["C", 2.01, -0.02, 2.22], ["C", 2.01, -2.22, 0.02], ["C", 2.04, 2.2, 0.01], ["C", 2.04, -0.01, -2.2], ["C", -0.16, -2.2, -2.16], ["C", -0.16, 2.16, 2.2], ["C", -0.19, 2.24, -2.24], ["C", -2.36, 0.0, -2.17], ["C", -2.36, 2.17, 0.01], ["C", -0.2, -2.28, 2.28], ["C", -2.38, -2.22, 0.04], ["C", -2.38, -0.04, 2.22]]}, "notes": {"on all the methods": ["These values are for this defect alone, spread at random, with no clusters or precipitates. The higher concentrations may be far more than the crystal can dissolve.", "A charged defect comes with free carriers or with other defects that balance its charge, and their own scattering is left out, as is any heat that carriers conduct. For a shallow dopant, the free carriers can scatter more than the dopant does.", "The charge's pull on the ions is included only within the supercell. In 16 tests in r²SCAN, carrying it on to 11 Å by Coulomb's law typically raised the added resistivity by about 10% (from −4 to +21%), so it's probably a little low here, unless other charges screen that pull. The rates at the lowest frequencies typically rose by half, and at most nearly threefold, while some others fell. In 56 more tests it moved the lowest resonance by over 10% in about a tenth, and at most by a factor of two.", "Scattering by the defect's spin, or by its hopping between equivalent distortions, is left out.", "Spin–orbit coupling is left out.", "In r²SCAN, the added resistivity at 1e20 per cm³ changes by 8.8% without the finest mesh of wavevectors, by relaxation times, and by 0.49% if the second neighbours' own force constants come from the strain alone.", "The pure crystal's own force constants and scattering rates were calculated once beforehand, in 93 core-hours, which the runs below leave out.", "VASP prints its BRMIX warning once in a charged cell's first, rough run, since that starts from neutral atoms' density. That one is harmless."]}, "run_times": ["r²SCAN relaxation in VASP, 4 runs (64 to 216 atoms): 1,154 to 2,854 s each on 32 vCPUs (AMD EPYC, Intel Xeon).", "r²SCAN relaxation in VASP (64 atoms): 333 s on 16 vCPUs (Intel Xeon).", "r²SCAN force constants in VASP (64 atoms): 1,877 s on 16 vCPUs (AMD EPYC).", "the change in the force constants, and the supercell's stability, 4 runs: 1 to 3 s each on 4 vCPUs (AMD EPYC, Intel Xeon).", "r²SCAN force constants in VASP, 8 runs (216 atoms): 2,090 to 3,557 s each on 32 vCPUs (AMD EPYC, Intel Xeon).", "the T-matrix, and the Boltzmann equation in phono3py, 3 runs: 308 to 369 s each on 16 vCPUs (Intel Xeon).", "the scattering's phase shifts, for any resonances, 3 runs: 56 to 72 s each on 16 vCPUs (AMD EPYC).", "HSE06 relaxation in VASP, 2 runs (64 atoms): 455 to 578 s each on 16 vCPUs (AMD EPYC, Intel Xeon).", "HSE06 single point, with the orbitals' phases, in VASP (64 atoms): 180 s on 16 vCPUs (Intel Xeon).", "HSE06 force constants in VASP, 2 runs (64 atoms): 995 to 2,236 s each on 16 vCPUs (AMD EPYC).", "PBEsol relaxation in VASP (64 atoms): 116 s on 16 vCPUs (AMD EPYC).", "PBEsol force constants in VASP (64 atoms): 501 s on 16 vCPUs (AMD EPYC)."]}